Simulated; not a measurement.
{"formula": "NiSiF6·6H2O", "space_group": "R-3", "property": "orbital make-up of the electronic states", "method": {"name": "r²SCAN+U+rVV10 (U = 2.4 eV on Ni), with Löwdin's projections of the states", "program": "our DFT code", "known_error": "In our tests on eleven compounds of Cr to Ni, VASP's U, which acts on other orbitals than our DFT code's, gave the d states 1 to 9 points more of the valence edge, in one made the lowest empty state another band's, and moved the d states' centre up by up to 0.4 eV and the anion's p down by up to 0.6 in the five where those were compared, while another choice of orbitals often changes a share by 10 to 60% of itself."}, "notes": ["Our DFT code projects the states on free atoms' orbitals, made orthogonal by Löwdin's method, and our own script averages over energy, so counts and shares are approximate.", "A shell's centre is the mean energy of the middle 80% of its filled states, over all its element's atoms, and its marks are the means around their 10% and 90% points. Its count includes its share of the bonds, so a formally empty shell has one too.", "What a shell has below the lowest energy that is counted, as in the 2s bands of N, O and F, is left out, so its count can be short.", "Energies are from the valence-band top, and states are counted down to −12 eV. A shell may have gaps between its marks, so its centre is a mean and needn't be a level. Weight in a distant band can pull a mark far out, and the centre too.", "The U lowers the filled states of the shell that it acts on and raises the empty ones, so these figures depend on its size.", "The shares of the highest filled and the lowest empty state are means over any states that are degenerate with them. Those within 0.3 eV can differ, since a flatter band nearby can outweigh that state.", "The rest of the states lies in shells that aren't named, such as most elements' outer s, or in no orbital, as between the atoms. Most metals' empty p shells aren't projected on, so their neighbours' counts and shares take in part of that weight.", "The remaining notes are on the crystal's structure and ground state.", "In our tests on oxides of divalent Mn or Ni, the gap in r²SCAN with a U was mostly too narrow, by up to 1.8 eV.", "r²SCAN+U+rVV10 can choose the wrong magnetic order, or give one to a crystal that really has none."], "caution": "The crystal's structure or ground state is in some doubt; see the notes after the results.", "values": {"filled_shells": {"Ni 3d": {"electrons_per_atom": 8.2, "centre_eV": -1.52, "lower_mark_eV": -4.6, "upper_mark_eV": -0.2}, "H 1s": {"electrons_per_atom": 0.3, "centre_eV": -7.08, "lower_mark_eV": -7.7, "upper_mark_eV": -4.3}, "Si 3p": {"electrons_per_atom": 0.6, "centre_eV": -5.82, "lower_mark_eV": -6.4, "upper_mark_eV": -5.2}, "O 2p": {"electrons_per_atom": 5.1, "centre_eV": -3.94, "lower_mark_eV": -7.5, "upper_mark_eV": -1.0}, "F 2p": {"electrons_per_atom": 5.6, "centre_eV": -3.8, "lower_mark_eV": -6.4, "upper_mark_eV": -2.2}}, "shares_within_0.3_eV_of_the_valence_band_top_percent": {"O 2p": 57, "Ni 3d": 38, "F 2p": 1, "H 1s": 1, "the rest": 3}, "shares_within_0.3_eV_of_the_conduction_band_bottom_percent": {"Ni 3d": 86, "O 2p": 8, "H 1s": 2, "the rest": 4}, "shares_of_the_highest_filled_state_percent": {"O 2p": 64, "Ni 3d": 33, "F 2p": 1, "the rest": 2}, "shares_of_the_lowest_empty_state_percent": {"Ni 3d": 85, "O 2p": 8, "H 1s": 2, "the rest": 5}, "other_spins_edge_below_the_valence_band_top_eV": 0.28, "other_spins_edge_above_the_conduction_band_bottom_eV": 0.2, "top_and_bottom_have_opposite_spins": true}, "structure": {"cell": {"a": 9.08, "c": 9.293}, "sites": [["Ni", "3a", 0, 0, 0], ["H", "18f", 0.0339, 0.1926, 0.7771], ["H", "18f", 0.0373, 0.5579, 0.7891], ["Si", "3b", 0, 0, 0.5], ["O", "18f", 0.0028, 0.8148, 0.1237], ["F", "18f", 0.1211, 0.1714, 0.6051]], "relaxed_in": "r²SCAN+U+rVV10 (U = 2.4 eV on Ni)", "starting_structure": "a calculated one from the Alexandria database"}, "ground_state": {"method": "r²SCAN+U+rVV10", "program": "our DFT code", "energy_above_hull_meV_per_atom": 0, "magnetic_order": "ferromagnetic", "kind_of_order_is_decided_in_this_method": false}, "notes_on_the_results": {"notes": ["The remaining notes are on the crystal's structure and ground state.", "The crystal's relaxation moved far from the starting structure.", "The magnetic order is undecided, since the lowest states are too close to rank with confidence."]}, "run_times": {"this_property": ["Our DFT code, r²SCAN+U+rVV10 single point with density of states (26 atoms, 4×4×4 k-mesh, 9×9×9 k-mesh for the density of states, spin-polarised): 56 s on 16 vCPUs (Intel Xeon)."]}}